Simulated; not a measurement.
{"formula": "TlSrMnBr5", "space_group": "C2/c", "property": "refractive index and optical absorption", "method": {"name": "r²SCAN+U+rVV10 by independent particles, moved to HSE06's gap, without excitons, local fields, phonons or spin–orbit coupling", "program": "dft", "known_error": "We have no test on magnets, and in our tests on 54 other crystals with direct gaps over 1.2 eV, it missed the refractive index measured below the gap by 3% on average."}, "notes": ["In a magnet one shift for all transitions is crude, and those within an ion's own shell, which colour many such crystals, are missing. If p, d or f levels of Tl form a band edge, spin–orbit coupling mixes them, which can brighten a weak or forbidden transition, though not one that parity forbids, and can shrink the spread between polarisations.", "Spin–orbit coupling, which is left out, narrows the band gap by an estimated 0.37 eV, and may move the onsets by as much.", "The onsets share the error of HSE06's gap. In our tests on 44 magnetic insulators of 3d metals, HSE06 missed the measured gap, mostly an edge of absorption, by 0.7 eV on average, and was usually too wide.", "Coordinates of k are in the reciprocal axes of the conventional cell.", "The remaining notes are on the crystal's structure and ground state.", "In our tests on five chlorides and bromides, the gap in r²SCAN with a U was up to 1.5 eV too narrow.", "With spin–orbit coupling a gap in r²SCAN+U+rVV10 is usually too narrow, so it needn't be nearer the real one than the gap without.", "r²SCAN+U+rVV10 can choose the wrong magnetic order, or give one to a crystal that really has none."], "caution": "The crystal's structure or ground state is in some doubt; see the notes after the results.", "structure": {"cell": {"a": 9.415, "b": 12.825, "c": 10.271, "beta": 112.03}, "sites": [["Tl", "4e", 0, 0.3559, 0.25], ["Sr", "4a", 0, 0, 0], ["Mn", "4e", 0, 0.6798, 0.25], ["Br", "4e", 0, 0.109, 0.25], ["Br", "8f", 0.1364, 0.2089, 0.6326], ["Br", "8f", 0.1702, 0.4311, 0.952]], "relaxed_in": "r²SCAN+U+rVV10 (U = 1.7 eV on Mn)", "starting_structure": "a calculated one from the Alexandria database"}, "values": {"refractive_index_at_long_wavelengths": 1.82, "electronic_permittivity": 3.32, "refractive_index_at_589_nm": 1.87, "refractive_index_at_589_nm_by_polarisation": {"at 8° from c": 1.84, "nearly perpendicular to the bc plane": 1.87, "along b": 1.89}, "birefringence_at_long_wavelengths": 0.052, "birefringence_at_589_nm": 0.058, "abbe_number": 26, "onset_of_direct_absorption_at_1_per_μm_eV": 4.99, "onset_above_band_gap_eV": 0.05, "onset_of_direct_absorption_at_10_per_μm_eV": 5.24, "direct_absorption_at_589_nm_per_μm": 0, "efficiency_of_an_ideal_solar_cell_0.5_μm_thick_by_direct_absorption_percent": 0.0}, "ground_state": {"method": "r²SCAN+U+rVV10", "program": "dft", "energy_above_hull_meV_per_atom": 90, "magnetic_order": "antiferromagnetic", "kind_of_order_is_decided_in_this_method": false}, "notes_on_the_results": {"notes": ["Every transition is moved up by 0.63 eV, which makes the least direct gap 4.98 eV, as in HSE06. The band gap in HSE06 is 4.94 eV, and without phonons nothing is absorbed between the two.", "The transition across r²SCAN+U+rVV10's least direct gap, at a point near k = (0.33, 0, −0.33), is weak: its Kane energy 2|p|²/m is 0.47 eV, as a mean over polarisations. The first transition at that point whose mean Kane energy is 1 eV or more lies 0.88 eV higher.", "Some polarisation reaches 1 per μm at 4.98 eV, and at 5.14 eV all of them do, a spread of 0.16 eV. The first polarisation lies nearly perpendicular to the bc plane and the last perpendicular to the ab plane, 77° apart.", "Up to 12 eV, the mean ε₂, smoothed by 0.1 eV, has peaks of 4.9 at 6.5 eV and 3.8 at 9.1 eV.", "The remaining notes are on the crystal's structure and ground state.", "The magnetic order is undecided, since the lowest states are too close to rank with confidence.", "The gap depends on the order: in r²SCAN+U+rVV10 and on the same k-points, another state, with a net moment of 5.0 μB per formula unit, has a gap that is 0.07 eV narrower."]}, "run_times": {"this_property": ["HSE06 single point with band energies (16 atoms, 12 k-points, bands at 7 k-points, spin-polarised): 98 s on 16 vCPUs (Intel Xeon).", "r²SCAN+U+rVV10 single point with independent-particle optics (16 atoms, 84 k-points, 191 bands, k·p interpolation between the k-points, spin-polarised): 2.4 min on 16 vCPUs (Intel Xeon).", "r²SCAN+U+rVV10 single point with independent-particle optics (16 atoms, 84 k-points, 1 k-point for the optics, 66 empty bands, spin-polarised): 2.1 min on 16 vCPUs (Intel Xeon).", "Together these used 97 vCPU-minutes."]}}